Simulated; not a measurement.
{"formula": "BaCuN", "space_group": "P4_2/mmc", "property": "plasma frequency and Fermi velocity", "method": {"name": "r²SCAN", "program": "The DFT code and BoltzTraP2 26.3.1", "known_error": "In our tests on 28 metals, its plasma frequencies missed the measured ones by 13% in the median and were mostly too high, most of all in the magnets Fe and FeSn, at 1.7 and 2.6 times the measured."}, "caution": "Some of these results are doubtful; see the notes after them.", "values": {"plasma_frequency_eV": null, "rms_fermi_velocity_1e5_m_per_s": null, "resistivity_times_mean_free_path_1e-16_ohm_m2": null}, "structure": {"cell": {"a": 3.775, "c": 8.203}, "sites": [["Ba", "2e", 0, 0, 0.25], ["Cu", "2b", 0.5, 0.5, 0], ["N", "2c", 0, 0.5, 0]], "relaxed_in": "r²SCAN", "starting_structure": "a calculated one from the Alexandria database"}, "ground_state": {"method": "r²SCAN", "program": "dft", "energy_above_hull_meV_per_atom": 99, "magnetic_order": "none"}, "notes_on_the_results": {"notes": ["The sums over the Fermi surface are at 300 K, without spin–orbit coupling. The plasma frequency is Drude's, unscreened. All electrons are taken to have one mean free path λ, which isn't calculated. Correlations that make electrons heavier are left out. The figures below failed a check, so they are only a guide, and aren't given as values.", "The plasma frequency is 1.29 eV in the ab plane and 1.70 along c, with a root mean square of 1.44. The root-mean-square velocity is 3.26 × 10⁵ m/s. On their own k-mesh, these sums have 0.15 states per eV and atom at the Fermi level.", "The resistivity times λ is 104 × 10⁻¹⁶ Ω m² in the ab plane and 70.3 along c, with a harmonic mean of 89.8.", "These figures aren't quite converged: between the two densest k-meshes that were used, the lowest, the middle and the highest plasma frequency differ by 0.06, 0.06 and 0.08 eV, and their root mean square by 5%.", "These figures fail our check of the slopes at some points, where the interpolated ones are about 7% too shallow.", "The remaining notes are on the crystal's structure and ground state.", "The crystal lies 99 meV per atom above another structure of this formula, a measured one (COD 1005050) in space group C2/c.", "The ground state's bands, in r²SCAN, touch or overlap only slightly, and that functional can close a real gap."]}, "run_times": {"this_property": ["r²SCAN single point with band energies, 2 runs (6 atoms, 384 k-points): 11 s (bands at 72 k-points) and 12 s (bands at 175 k-points) on 4 vCPUs (Intel Xeon).", "r²SCAN single point with band energies, 21 runs (6 atoms, 384 k-points): from 6 s (bands at 320 k-points) to 23 s (bands at 1,800 k-points) on 16 vCPUs, summing to 4.6 min.", "BoltzTraP2, band interpolation and Boltzmann transport, 5 runs (6 atoms, 3 bands): from 4 s (72 irreducible k-points) to 57 s (2,736 irreducible k-points) on 4 vCPUs (AMD EPYC), summing to 82 s.", "BoltzTraP2, band interpolation and Boltzmann transport, 2 runs (6 atoms, 3 bands): 7.0 min (7,200 irreducible k-points) and 22 min (14,864 irreducible k-points) on 32 vCPUs.", "Together these used 17 vCPU-hours."]}}